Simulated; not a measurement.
{"formula": "YbTe", "space_group": "Fm-3m", "property": "the optical frequencies, with the atoms that move in each", "method": {"name": "lattice dynamics at Γ, starting from the crystal as relaxed in LDA", "program": "our DFT code", "run_in": "LDA", "as_run": ["Our DFT code calculated the vibrations at Γ by perturbation theory in LDA, for the relaxed crystal."], "in_general": "The harmonic frequencies at the zone centre of the primitive cell are calculated in the ground state's own method and magnetic order, for a metal or an insulator. They leave out the longitudinal shift, anharmonicity and the rest of the zone, so they can't show that a crystal is stable. Against 15 or more crystals' measurements, r²SCAN's and HSE06's highest frequency was typically 2 or 3% off, more if soft. Our DFT code gives the force constants, or VASP the forces on displaced atoms, from which our own scripts take them. The scripts impose the crystal's symmetry and the acoustic sum rule, and find the modes."}, "notes": ["Our DFT code calculated the vibrations at Γ by perturbation theory in LDA, for the relaxed crystal."], "structure": {"cell": {"a": 6.073}, "sites": [["Yb", "4a", 0, 0, 0], ["Te", "4b", 0.5, 0.5, 0.5]], "relaxed_in": "LDA", "starting_structure": "a measured one from the Crystallography Open Database"}, "values": {"lowest_optical_vibration_at_Γ_in_cm⁻¹": 133, "highest_vibration_at_Γ_without_the_longitudinal_shift_in_cm⁻¹": 133}, "notes_on_the_results": {"notes": ["Optical vibrations at Γ in cm⁻¹: 133 (×3). Its kinetic energy is 58% Te and 42% Yb.", "Each element's frequency in cm⁻¹, if one of its atoms moved in every primitive cell, all in step, with the other atoms held, as a root mean square over sites and directions: Yb 86 and Te 101. The root mean square of all the frequencies at Γ, with the three acoustic ones as zero, is 94 cm⁻¹."]}, "run_times": {"this_calculation": ["Our DFT code, LDA DFPT Γ-point phonons with their ground state (2 atoms, 15×15×15 k-mesh): 26 s on 4 vCPUs (Intel Xeon)."]}}